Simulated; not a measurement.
{"subject": "A step of wet etching: the Si–C bond of SiF₃–C₆H₅, attacked in water by OH⁻, with 3 further water molecules", "context": "The cluster is a free molecule that stands for one site of a low-k film, as made or after a plasma, with no lattice to hold it. The etchant is met in TMAH, KOH and ammonia baths. Clusters and etchants are crossed systematically, so this needn't be a workable etch, and one step's rate isn't a film's etch rate.", "cluster_smiles": "F[Si:1](F)(F)[c:2]1ccccc1", "etchant_smiles": "[OH-:3]", "numbered_atoms": "1 is the centre, 2 leaves it, and 3 or an atom like it attacks. Protons on N, O, S and halogens are free to move, so the names are of the starting forms.", "total_charge": -1, "method": {"search": "A learned potential (OrbMol-v2), with a correction for the solvent that we fitted to DFT, searched at random for the complexes, intermediates and saddles, with protons passing directly or by way of the other molecules. It kept only paths on which the named etchant breaks the named bond, though a water may bind the centre too, and which leave the cluster's other bonds whole. So an attack by another of the molecules, on another bond or on a capping group may be faster. Most of that search ran on a quicker network that we taught to copy the potential, which then refined the lowest. All structures are closed shells, so no path by way of radicals, or of the solid's own electrons and holes, was searched.", "structures_and_vibrations": "B3LYP-D4 in PySCF, in a C-PCM continuum of water with SMD's radii (but at least 2 Å for metals), then converged the lowest candidates, followed each saddle downhill to both its ends by relaxations in short steps, and gave the vibrations, by differences of its forces. Its basis is def2-SVP on H to F, and def2-TZVP on heavier atoms without the main groups' f functions, with diffuse functions on N, chalcogens and halogens. Every structure, vibration and energy here is from DFT or beyond. ", "energies": "Final energies are single points by PySCF, in the def2-TZVPD basis with density fitting, in SMD's continuum of water at 25 °C, with SMD18's radii for Br and I and at least 2 Å for each metal. Elements past Kr have def2's scalar-relativistic core potentials, and there is no other relativity, no spin–orbit coupling and no counterpoise correction. The second continuum is C-PCM, with 1.2 times the van der Waals radii (1.32 Å for H, and at least 2.4 Å for metals) and no surface tensions. The values in a vacuum are on the same structures. There most ions with two or more negative charges don't bind their last electrons, which only the basis holds in. CCSD(T) is a composite estimate of its basis limit in a vacuum, with ωB97M-V's solvation energy added: Hartree–Fock in quadruple zeta, MP2's correlation extrapolated from triple and quadruple zeta (both by PySCF), and Psi4's DLPNO-CCSD(T) less its local MP2 in triple zeta, with its normal cut-offs, but for a tight one on pairs and looser ones on triples. The bases are jun-cc-pV(n+d)Z for H, B to F and Al to Cl, cc-pwCVnZ for the d block, and aug-cc-pwCVnZ less its highest diffuse shell for the heavier p block, with core potentials from Cu on. The d block's outer cores and the heavier p block's d shells are correlated, and other cores are frozen. On 14 small reactions of ours, the local approximation was 0.014 eV (0.6% of their mean size) from canonical CCSD(T) on average, and at most 0.04 eV (3%), and bound every complex a little too weakly.", "charges_and_bond_orders": "Charges, Wiberg's bond orders (both in intrinsic atomic orbitals) and frontier levels are ωB97M-V's in SMD. Atoms are numbered by their lines in that point's own structure, and angles are in degrees.", "free_energies": "A free energy adds to each method's energy the zero-point and thermal terms of a rigid rotor and harmonic oscillator, with Grimme's free-rotor entropy for soft modes, at 1 mol/L. Each state is the lowest arrangement that was found for it, with no symmetry number or entropy of conformers, so values are for one bond. Changes of conformer and of hydrogen bonds, the moves of protons away from an intermediate's centre or within the reactants' and products' complexes, and a metal's uptake of water are all taken to be fast.", "barriers_and_rates": "The barrier is the largest rise in free energy along the path, from the separate reactants, their complex, or any intermediate that is reached before that rise's top. B3LYP-D4, with estimated thermal terms, judges which minima off the path are so reached. But where such a minimum seemed deep enough to raise the barrier, and its way in lay within about 30 kJ/mol of that top, ωB97M-V at 25 °C settles it for all methods. Every method's barrier is along the path that is lowest by ωB97M-V, which needn't be its own lowest. Rates are Eyring's, with no tunnelling or recrossing. The continuum is that of pure water at 25 °C at every temperature, which is a rough stand-in for a hot or concentrated bath, and its own entropy is counted in the energy. Bringing molecules together costs a gas's entropy here, so a barrier from the separate reactants probably grows too fast with temperature, by roughly 15 kJ/mol in 100 K, and these rates give no reliable activation energy."}, "known_errors": "These calculations missed their check against measurements, in every method. On 31 measured rates of molecules in water, ωB97M-V's barriers are 13 kJ/mol (17%) off on average, which is over a hundredfold in rate. It orders 49 of 53 clearly different pairs of molecules' rates rightly, but its differences are about as far off as the measured ones are large. Against 19 etch rates of Si, Ge and their compounds, each taken as one site's barrier, it's 27 kJ/mol (30%) off, and orders only 16 of 21 clear pairs rightly, so it doesn't predict selectivities. Its 22 activation energies are 30 kJ/mol (51%) too low on average. No molecule tested an oxidation, fluoride's attack on Si, or any bond of Si or Ge but Si–O, and nothing tested HfO₂, ZrO₂, a low-k film or any III–V compound but AlN. Water's own path also runs in such a bath, so a barrier above water's doesn't mean that this etchant slows the step. In our own tests, three new searches in place of the one, with an earlier and less thorough way of following them up, moved 102 barriers by 4 kJ/mol (6%) on average, 13 of them by over 10, and by at most 26. Converging and vibrating the structures again in a triple-zeta basis on every atom moved 21 smaller cases' barriers by 1.2 kJ/mol (1.4%) on average, and by at most 4. The forces leave out the grid's response. Adding it, on a finer grid, moved 34 structures' free energies by 0.3 kJ/mol on average (0.4% of a typical barrier), and by at most 3.", "separate_reactants": {"about": "The zero of every level is the cluster alone at 1 mol/L, and the etchant together with its waters at 1 mol/L, each in the continuum.", "cluster": {"centre": "Si2", "centre's_charge": 2.03, "centre's_neighbours": [{"atoms": "Si2–C5", "group": "C(C)(C), which leaves", "length_ang": 1.817, "bond_order": 0.8, "charge": -0.51}, {"atoms": "Si2–F1", "group": "F", "length_ang": 1.599, "bond_order": 0.66, "charge": -0.57, "hydrogen_bonds_accepted": 0, "angle_from_the_leaving_atom": 114}, {"atoms": "Si2–F3", "group": "F", "length_ang": 1.595, "bond_order": 0.66, "charge": -0.57, "hydrogen_bonds_accepted": 0, "angle_from_the_leaving_atom": 113}, {"atoms": "Si2–F4", "group": "F", "length_ang": 1.596, "bond_order": 0.66, "charge": -0.57, "hydrogen_bonds_accepted": 0, "angle_from_the_leaving_atom": 113}], "highest_filled_eV": -9.658, "lowest_empty_eV": 0.837, "imaginary_modes_counted_as_real_per_cm": ["10i"]}, "etchant_with_its_waters": {"molecules": "OH⁻ + 3 H₂O", "highest_filled_eV": -9.85}}, "mechanism": "associative: the centre takes a new group, and the bond breaks afterwards", "lowest_path_found": [{"point": "held point 1", "what": "No lower saddle was found for this part, in which Si2–O13 forms and H24 moves from O13 to O14. In its place this is the structure relaxed with Si2–O13 held apart, from which DFT falls to the bonded side when it's let go.", "force_left_on_that_bond_eV_per_ang": 0.02, "free_energy_at_25_C_kJ_per_mol": {"ωB97M-V": 31.9, "PBE0-D3(BJ)": 33.8, "r²SCAN-D4": 29.1, "LC-ωPBE-D3(BJ)": 34.3, "ωB97M-V in C-PCM": 41.0}, "energy_without_thermal_terms_by_ωB97M-V_kJ_per_mol": -27.1, "centre": "Si2", "centre's_charge": 2.01, "centre's_neighbours": [{"atoms": "Si2–C5", "group": "C(C)(C), which leaves", "length_ang": 1.82, "bond_order": 0.8, "charge": -0.49}, {"atoms": "Si2–F1", "group": "F", "length_ang": 1.602, "bond_order": 0.65, "charge": -0.57, "hydrogen_bonds_accepted": 0, "angle_from_the_leaving_atom": 111}, {"atoms": "Si2–F3", "group": "F", "length_ang": 1.593, "bond_order": 0.66, "charge": -0.57, "hydrogen_bonds_accepted": 0, "angle_from_the_leaving_atom": 113}, {"atoms": "Si2–F4", "group": "F", "length_ang": 1.595, "bond_order": 0.66, "charge": -0.57, "hydrogen_bonds_accepted": 0, "angle_from_the_leaving_atom": 115}, {"atoms": "Si2–O13", "group": "OH₂", "length_ang": 3.369, "bond_order": 0, "charge": -0.87, "hydrogen_bonds_accepted": 0, "angle_from_the_leaving_atom": 79}], "other_imaginary_modes_counted_as_real_per_cm": ["32i"]}, {"point": "intermediate 1", "what": "an adduct", "molecules": "SiC₆H₆OF₃⁻ + 3 H₂O", "free_energy_at_25_C_kJ_per_mol": {"ωB97M-V": -66.3, "PBE0-D3(BJ)": -55.7, "r²SCAN-D4": -59.8, "LC-ωPBE-D3(BJ)": -63.3, "ωB97M-V in C-PCM": -66.5}, "energy_without_thermal_terms_by_ωB97M-V_kJ_per_mol": -145.1, "centre": "Si2", "centre's_charge": 1.91, "centre's_neighbours": [{"atoms": "Si2–C5", "group": "C(C)(C), which leaves", "length_ang": 1.872, "bond_order": 0.71, "charge": -0.44}, {"atoms": "Si2–F1", "group": "F", "length_ang": 1.744, "bond_order": 0.45, "charge": -0.63, "hydrogen_bonds_accepted": 1, "angle_from_the_leaving_atom": 92}, {"atoms": "Si2–F3", "group": "F", "length_ang": 1.724, "bond_order": 0.49, "charge": -0.66, "hydrogen_bonds_accepted": 0, "angle_from_the_leaving_atom": 93}, {"atoms": "Si2–F4", "group": "F", "length_ang": 1.649, "bond_order": 0.59, "charge": -0.6, "hydrogen_bonds_accepted": 0, "angle_from_the_leaving_atom": 119}, {"atoms": "Si2–O11", "group": "OH", "length_ang": 1.681, "bond_order": 0.7, "charge": -0.89, "hydrogen_bonds_accepted": 1, "angle_from_the_leaving_atom": 121}]}, {"point": "saddle 1", "what": "Between the two ends of its descents, Si2–O11 forms.", "unstable_mode_per_cm": "70i", "that_mode_mostly_changes": ["Si2–O11"], "free_energy_at_25_C_kJ_per_mol": {"ωB97M-V": -27.6, "PBE0-D3(BJ)": -13.5, "r²SCAN-D4": -21.1, "LC-ωPBE-D3(BJ)": -21.9, "ωB97M-V in C-PCM": -30.8}, "energy_without_thermal_terms_by_ωB97M-V_kJ_per_mol": -105.7, "centre": "Si2", "centre's_charge": 1.89, "centre's_neighbours": [{"atoms": "Si2–C5", "group": "C(C)(C), which leaves", "length_ang": 1.905, "bond_order": 0.7, "charge": -0.41}, {"atoms": "Si2–F1", "group": "F", "length_ang": 1.705, "bond_order": 0.51, "charge": -0.64, "hydrogen_bonds_accepted": 0, "angle_from_the_leaving_atom": 90}, {"atoms": "Si2–F3", "group": "F", "length_ang": 1.654, "bond_order": 0.56, "charge": -0.62, "hydrogen_bonds_accepted": 0, "angle_from_the_leaving_atom": 105}, {"atoms": "Si2–F4", "group": "F", "length_ang": 1.692, "bond_order": 0.55, "charge": -0.63, "hydrogen_bonds_accepted": 0, "angle_from_the_leaving_atom": 155}, {"atoms": "Si2–O11", "group": "OH₂", "length_ang": 3.007, "bond_order": 0.05, "charge": -0.81, "hydrogen_bonds_accepted": 0, "angle_from_the_leaving_atom": 82}, {"atoms": "Si2–O13", "group": "OH", "length_ang": 1.74, "bond_order": 0.61, "charge": -0.89, "hydrogen_bonds_accepted": 1, "angle_from_the_leaving_atom": 90}]}, {"point": "intermediate 2", "what": "an adduct", "molecules": "SiC₆H₈O₂F₃⁻ + 2 H₂O", "free_energy_at_25_C_kJ_per_mol": {"ωB97M-V": -27.9, "PBE0-D3(BJ)": -11.8, "r²SCAN-D4": -21.4, "LC-ωPBE-D3(BJ)": -22.9, "ωB97M-V in C-PCM": -32.0}, "energy_without_thermal_terms_by_ωB97M-V_kJ_per_mol": -112.5, "centre": "Si2", "centre's_charge": 1.85, "centre's_neighbours": [{"atoms": "Si2–C5", "group": "C(C)(C), which leaves", "length_ang": 1.92, "bond_order": 0.67, "charge": -0.4}, {"atoms": "Si2–F1", "group": "F", "length_ang": 1.697, "bond_order": 0.51, "charge": -0.65, "hydrogen_bonds_accepted": 0, "angle_from_the_leaving_atom": 98}, {"atoms": "Si2–F3", "group": "F", "length_ang": 1.721, "bond_order": 0.5, "charge": -0.65, "hydrogen_bonds_accepted": 0, "angle_from_the_leaving_atom": 170}, {"atoms": "Si2–F4", "group": "F", "length_ang": 1.716, "bond_order": 0.49, "charge": -0.66, "hydrogen_bonds_accepted": 0, "angle_from_the_leaving_atom": 92}, {"atoms": "Si2–O11", "group": "OH₂", "length_ang": 2.098, "bond_order": 0.29, "charge": -0.71, "hydrogen_bonds_accepted": 0, "angle_from_the_leaving_atom": 88}, {"atoms": "Si2–O13", "group": "OH", "length_ang": 1.762, "bond_order": 0.57, "charge": -0.9, "hydrogen_bonds_accepted": 1, "angle_from_the_leaving_atom": 91}]}, {"point": "saddle 2", "what": "Between the two ends of its descents, Si2–C5 breaks and H24 moves from O13 to C5.", "unstable_mode_per_cm": "1354i", "that_mode_mostly_changes": ["C5–H24", "O13–H24"], "free_energy_at_25_C_kJ_per_mol": {"ωB97M-V": 65.6, "PBE0-D3(BJ)": 71.2, "r²SCAN-D4": 53.6, "LC-ωPBE-D3(BJ)": 71.4, "ωB97M-V in C-PCM": 58.8}, "energy_without_thermal_terms_by_ωB97M-V_kJ_per_mol": -8.0, "centre": "Si2", "centre's_charge": 1.92, "centre's_neighbours": [{"atoms": "Si2–C5", "group": "C(C)(C), which leaves", "length_ang": 2.219, "bond_order": 0.34, "charge": -0.41}, {"atoms": "Si2–F1", "group": "F", "length_ang": 1.685, "bond_order": 0.53, "charge": -0.63, "hydrogen_bonds_accepted": 0, "angle_from_the_leaving_atom": 89}, {"atoms": "Si2–F3", "group": "F", "length_ang": 1.686, "bond_order": 0.51, "charge": -0.64, "hydrogen_bonds_accepted": 0, "angle_from_the_leaving_atom": 88}, {"atoms": "Si2–F4", "group": "F", "length_ang": 1.691, "bond_order": 0.51, "charge": -0.64, "hydrogen_bonds_accepted": 0, "angle_from_the_leaving_atom": 88}, {"atoms": "Si2–O11", "group": "OH", "length_ang": 1.724, "bond_order": 0.61, "charge": -0.89, "hydrogen_bonds_accepted": 1, "angle_from_the_leaving_atom": 173}, {"atoms": "Si2–O13", "group": "OH₂", "length_ang": 1.867, "bond_order": 0.42, "charge": -0.83, "hydrogen_bonds_accepted": 0, "angle_from_the_leaving_atom": 77}], "other_changing_bonds": [{"atoms": "C5–H24", "length_ang": 1.412, "bond_order": 0.36}, {"atoms": "O13–H24", "length_ang": 1.214, "bond_order": 0.4}]}, {"point": "the products' complex", "molecules": "SiH₂O₂F₃⁻ + C₆H₆ + 2 H₂O", "free_energy_at_25_C_kJ_per_mol": {"ωB97M-V": -166.0, "PBE0-D3(BJ)": -147.3, "r²SCAN-D4": -160.7, "LC-ωPBE-D3(BJ)": -159.1, "ωB97M-V in C-PCM": -163.9}, "energy_without_thermal_terms_by_ωB97M-V_kJ_per_mol": -243.6, "centre": "Si2", "centre's_charge": 2.0, "centre's_neighbours": [{"atoms": "Si2–C5", "group": "CH(C)(C), which leaves", "length_ang": 3.911, "bond_order": 0, "charge": -0.18}, {"atoms": "Si2–F1", "group": "F", "length_ang": 1.708, "bond_order": 0.48, "charge": -0.63, "hydrogen_bonds_accepted": 1}, {"atoms": "Si2–F3", "group": "F", "length_ang": 1.645, "bond_order": 0.58, "charge": -0.61, "hydrogen_bonds_accepted": 0}, {"atoms": "Si2–F4", "group": "F", "length_ang": 1.714, "bond_order": 0.5, "charge": -0.66, "hydrogen_bonds_accepted": 0}, {"atoms": "Si2–O11", "group": "OH", "length_ang": 1.673, "bond_order": 0.68, "charge": -0.88, "hydrogen_bonds_accepted": 1}, {"atoms": "Si2–O13", "group": "OH", "length_ang": 1.667, "bond_order": 0.71, "charge": -0.93, "hydrogen_bonds_accepted": 0}]}], "barrier": {"at_25_C_kJ_per_mol": {"ωB97M-V": 131.9, "PBE0-D3(BJ)": 126.9, "r²SCAN-D4": 113.4, "LC-ωPBE-D3(BJ)": 134.7, "ωB97M-V in C-PCM": 125.3}, "range_over_the_methods_kJ_per_mol": 21.3, "that_range_as_percent_of_ωB97M-V's_barrier": 16, "by_ωB97M-V_it_runs": "from intermediate 1 to saddle 2", "its_parts_by_ωB97M-V_kJ_per_mol": {"energy_in_a_vacuum": 143.2, "the_continuum": -6.1, "zero_point_energy": -10.5, "thermal_enthalpy": -4.3, "minus_T_times_entropy": 9.6}, "the_same_rise_by_the_structures'_B3LYP-D4_kJ_per_mol": 142.7}, "rates": [{"celsius": 25, "barrier_by_ωB97M-V_kJ_per_mol": 131.9, "log10_of_the_rate_per_second_with_1_mol_per_L_of_etchant": {"ωB97M-V": -10.3, "PBE0-D3(BJ)": -9.4, "r²SCAN-D4": -7.1, "LC-ωPBE-D3(BJ)": -10.8, "ωB97M-V in C-PCM": -9.2}, "log10_of_the_dilute_rate_constant_from_the_separate_reactants_by_ωB97M-V_L_per_mol_s": 1.3}, {"celsius": 80, "barrier_by_ωB97M-V_kJ_per_mol": 133.4, "log10_of_the_rate_per_second_with_1_mol_per_L_of_etchant": {"ωB97M-V": -6.9, "PBE0-D3(BJ)": -6.1, "r²SCAN-D4": -4.1, "LC-ωPBE-D3(BJ)": -7.3, "ωB97M-V in C-PCM": -5.9}}], "no_reactants'_complex": "By ωB97M-V at 25 °C, the lowest that was found lies above both the separate reactants and a saddle or held point that leads on from it, so it's left out, and the path starts from the separate reactants.", "net_reaction": {"about": "That bond's reaction with the neutral reagent, between separate molecules in the continuum with no explicit water, each at 1 mol/L but for water, which is pure. Against eight measured equilibria, ωB97M-V's net reactions are 28 kJ/mol (109%) too favourable for the four in which HF replaces a borate's OH, and 6 (47%) off on average for the rest.", "smiles": "F[Si](F)(F)c1ccccc1 + O >> O[Si](F)(F)F + c1ccccc1", "free_energy_at_25_C_kJ_per_mol": {"ωB97M-V": -100.3, "PBE0-D3(BJ)": -93.8, "r²SCAN-D4": -103.0, "LC-ωPBE-D3(BJ)": -95.0, "CCSD(T)": -102.2, "ωB97M-V in C-PCM": -105.0}, "energy_without_thermal_terms_by_ωB97M-V_kJ_per_mol": -87.2}, "starts_in_the_search": 5677, "series": ["SiF₃ bound to an organic group, in which what changes is the group that leaves", "SiF₃–C₆H₅ with each etchant"], "structures_ang": {"the separate cluster": ["F 2.816 1.051 -1.560", "Si 1.429 1.642 -1.027", "F 0.762 2.333 -2.300", "F 1.844 2.816 -0.029", "C 0.343 0.411 -0.250", "C 0.464 0.122 1.125", "C -0.360 -0.838 1.716", "C -1.310 -1.516 0.944", "C -1.439 -1.237 -0.421", "C -0.618 -0.278 -1.019", "H 1.200 0.648 1.739", "H -0.262 -1.056 2.782", "H -1.954 -2.266 1.409", "H -2.183 -1.766 -1.022", "H -0.730 -0.066 -2.085"], "held point 1": ["F -0.741 -3.549 -1.353", "Si -1.145 -2.007 -1.200", "F -1.948 -1.650 -2.529", "F -2.195 -2.019 0.001", "C 0.321 -0.959 -0.946", "C 1.186 -1.220 0.136", "C 2.336 -0.449 0.319", "C 2.636 0.584 -0.576", "C 1.784 0.851 -1.654", "C 0.632 0.084 -1.841", "O -0.973 -0.995 3.033", "O 0.473 2.558 1.304", "O -2.553 1.032 -0.828", "O -1.664 1.090 1.623", "H 0.969 -2.029 0.838", "H 3.001 -0.656 1.161", "H 3.538 1.185 -0.433", "H 2.018 1.659 -2.352", "H -0.024 0.300 -2.687", "H -0.778 -1.693 2.392", "H -0.357 1.983 1.432", "H 1.070 2.013 0.771", "H -1.842 1.415 -1.360", "H -2.203 1.058 0.127", "H -1.249 -0.193 2.470", "H -2.291 1.606 2.150"], "intermediate 1": ["F 1.553 1.647 0.812", "Si 2.248 0.260 0.015", "F 3.087 -1.052 -0.724", "F 3.321 1.296 -0.689", "C 0.645 -0.124 -0.873", "C -0.064 0.859 -1.588", "C -1.281 0.567 -2.214", "C -1.826 -0.718 -2.118", "C -1.139 -1.710 -1.410", "C 0.089 -1.416 -0.807", "O 2.566 -0.369 1.541", "O 0.309 -0.963 3.152", "O -1.960 -0.219 1.647", "O -1.016 2.342 1.305", "H 0.334 1.875 -1.659", "H -1.808 1.346 -2.771", "H -2.783 -0.946 -2.596", "H -1.558 -2.717 -1.331", "H 0.613 -2.208 -0.263", "H 3.052 -1.206 1.512", "H -0.083 2.120 1.089", "H -0.480 -0.727 2.615", "H -1.685 0.715 1.478", "H -1.844 -0.665 0.792", "H -1.368 2.736 0.492", "H 1.077 -0.725 2.591"], "saddle 1": ["F 0.503 -1.657 2.633", "Si 0.371 -0.010 2.211", "F -0.755 0.365 3.362", "F 1.785 0.196 3.119", "C -0.631 -0.479 0.660", "C -0.421 -1.667 -0.067", "C -1.165 -1.971 -1.213", "C -2.166 -1.096 -1.652", "C -2.413 0.077 -0.933", "C -1.650 0.379 0.201", "O 2.688 -0.678 0.415", "O 0.750 2.430 -0.975", "O 0.645 1.582 1.564", "O 1.581 0.066 -2.059", "H 0.350 -2.368 0.259", "H -0.966 -2.895 -1.762", "H -2.753 -1.332 -2.544", "H -3.200 0.764 -1.259", "H -1.858 1.310 0.735", "H 3.167 0.103 0.727", "H 2.338 -0.415 -0.468", "H 1.238 0.938 -1.738", "H -0.157 2.638 -1.245", "H 1.242 2.120 2.104", "H 0.671 2.119 -0.031", "H 0.807 -0.519 -2.043"], "intermediate 2": ["F -1.209 2.608 -1.485", "Si -0.015 1.405 -1.556", "F 0.249 1.661 -3.237", "F 1.236 2.546 -1.275", "C -0.056 0.894 0.295", "C -1.282 0.638 0.941", "C -1.347 0.247 2.284", "C -0.172 0.096 3.028", "C 1.060 0.356 2.417", "C 1.108 0.755 1.076", "O 1.567 0.054 -1.830", "O -1.322 -2.256 -0.813", "O -1.132 0.111 -1.982", "O 1.360 -2.232 -0.435", "H -2.217 0.739 0.383", "H -2.318 0.056 2.751", "H -0.215 -0.216 4.075", "H 1.987 0.251 2.988", "H 2.084 0.954 0.627", "H 1.625 -0.187 -2.768", "H 0.372 -2.329 -0.487", "H -1.791 -2.114 0.024", "H -1.310 0.074 -2.932", "H -1.289 -1.350 -1.243", "H 1.532 -1.953 0.478", "H 1.497 -0.808 -1.327"], "saddle 2": ["F -2.305 -0.296 -0.785", "Si -1.227 0.266 0.382", "F -0.759 -1.308 0.764", "F -1.568 1.872 -0.025", "C 0.361 0.288 -1.167", "C 0.430 1.361 -2.083", "C 1.008 1.214 -3.347", "C 1.544 -0.022 -3.729", "C 1.507 -1.100 -2.836", "C 0.929 -0.938 -1.574", "O -2.316 0.275 1.719", "O -1.502 -0.960 3.965", "O 0.257 0.915 1.310", "O 1.148 -0.707 3.350", "H 0.018 2.332 -1.798", "H 1.043 2.062 -4.037", "H 1.995 -0.143 -4.718", "H 1.933 -2.064 -3.127", "H 0.913 -1.787 -0.886", "H 0.220 -0.870 3.659", "H -2.722 1.140 1.869", "H -1.847 -0.478 3.163", "H 0.640 0.283 1.970", "H 0.600 0.658 0.175", "H 1.475 -1.574 3.066", "H -1.774 -0.420 4.722"], "the products' complex": ["F 1.246 2.306 1.658", "Si 1.904 1.598 0.250", "F 3.392 2.113 0.726", "F 2.617 0.901 -1.144", "C -0.430 -0.314 -2.239", "C -1.502 0.040 -1.412", "C -1.923 -0.831 -0.401", "C -1.272 -2.056 -0.217", "C -0.195 -2.408 -1.039", "C 0.224 -1.537 -2.052", "O 1.398 0.099 0.795", "O -0.296 -0.650 2.811", "O 0.963 2.619 -0.672", "O -1.393 1.921 2.457", "H -2.009 0.998 -1.555", "H -2.760 -0.554 0.245", "H -1.603 -2.738 0.572", "H 0.316 -3.363 -0.893", "H 1.065 -1.811 -2.696", "H -0.532 2.241 2.126", "H 1.520 -0.617 0.154", "H 0.329 -0.406 2.085", "H 1.060 2.474 -1.624", "H -0.099 0.367 -3.027", "H -1.193 0.980 2.654", "H -0.826 -1.372 2.442"]}, "run_times": ["search by a learned potential (OrbMol-v2) plus a model of solvation (26 atoms): 634 s on 32 vCPUs (AMD EPYC).", "convergence of saddles, with the descents to their ends, by B3LYP-D4 in C-PCM water, in PySCF, 4 runs (26 atoms): 610 to 1,449 s each on 8 vCPUs (AMD EPYC).", "relaxation of the lowest candidates by B3LYP-D4 in C-PCM water, in PySCF, 4 runs (26 atoms): 397 to 972 s each on 8 vCPUs (AMD EPYC, Intel Xeon).", "vibrations by B3LYP-D4 in C-PCM water, in PySCF, 8 runs (15 to 26 atoms): 190 to 1,153 s each on 16 vCPUs (AMD EPYC).", "def2-TZVPD single points in PySCF, in four functionals in SMD water, and in ωB97M-V also in C-PCM and a vacuum, 8 runs (26 atoms): 432 to 940 s each on 8 vCPUs (AMD EPYC, Intel Xeon).", "search by a learned potential (OrbMol-v2) plus a model of solvation, 3 runs (11 to 15 atoms): 26 to 298 s each on 16 vCPUs (AMD EPYC).", "relaxation of the lowest candidates by B3LYP-D4 in C-PCM water, in PySCF, 5 runs (3 to 15 atoms): 16 to 133 s each on 4 vCPUs (AMD EPYC).", "vibrations by B3LYP-D4 in C-PCM water, in PySCF, 4 runs (3 to 12 atoms): 7 to 130 s each on 4 vCPUs (AMD EPYC).", "search by a learned potential (OrbMol-v2) plus a model of solvation, 2 runs (3 to 6 atoms): 10 to 93 s each on 4 vCPUs (AMD EPYC).", "def2-TZVPD single points in PySCF, in four functionals in SMD water, and in ωB97M-V also in C-PCM and a vacuum, 5 runs (3 to 15 atoms): 18 to 288 s each on 4 vCPUs (AMD EPYC)."]}